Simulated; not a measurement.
{"fragment": "CH3O", "formula": "CH3O", "covered_by": "Me-amd*, 4 in the cell, or 2.4 a nm²", "abbreviations": {"Me-amd": "N,N'-dimethylacetamidinate, C4H9N2"}, "face": "Ru(10-15)", "about": "Part of a network of reactions for the thermal atomic layer deposition of Ru on itself. The slab was cut from the crystal at rev-vdW-DF2's lattice (a = 2.711, c = 4.276 Å), and is 7.2 Å thick, with its lowest 50% of atoms held. It has narrow (0001) terraces, between steps of both close-packed sorts. In rev-vdW-DF2's tests of this slab with Cl, CO and an adatom, a finer k-mesh than the energies' moved an energy of adsorption by up to 0.01 eV (0.6%), a wider cell (where the site was the same) by 0.01 eV (0.6%), and more held layers by 0.13 eV (7.0%), where the percentages are of those energies' mean size.", "method": "Plane-wave PAW DFT in our DFT code. rev-vdW-DF2 made the structures and vibrations, from starts that learned potentials proposed, and r²SCAN+rVV10, optB88-vdW and RPBE are single points on those structures. optB88-vdW is close kin to rev-vdW-DF2, so their agreement shows little. RPBE has no dispersion, so it binds large fragments too weakly, to the slab and to each other. A star marks what is adsorbed. Energies are electronic, with no zero-point energy unless they say so. PET-MAD ran with D3 dispersion. The slab is Ru100, with its lowest 50 atoms held, in a cell of 1.69 nm² by 25 Å, with a dipole correction. Its k-mesh is 2×2 shifted for structures and 2×2 shifted for energies, which are extrapolated from a Gaussian smearing of 0.2 eV. Each energy had a search for lower electronic states. rev-vdW-DF2's also tested for a magnet, and the other methods have spin only where it found one. In a bond or a structure the slab's atoms are marked (s) and the layer's (l), and z is from the slab's highest atom under the layer alone. Atoms count as bonded within 1.22 times the sum of their covalent radii plus 0.1 Å, and hollows of different stacking aren't told apart. Wavenumbers are with the slab held still, so by the reduced mass the stretch of a bond to one of its atoms is too low, by up to about half where that atom is much the lighter. The layer is held still too, so the stretch of a heavy atom's bond to one of its light atoms can be several times too low. The layer's copies are spectators, and whatever the equation names is added to them. Every structure has that same count, which stay whole on the slab but are arranged anew, and its energy is taken against the layer alone, as its own search arranged it, which needn't be the lowest way. What is added can squeeze the spectators into the rest of a small cell, which can cost more than on a wide face at this coverage. Only a metal atom that is added, bare or in a complex, may bond to spectators, and not if one of its ligands is their like. Any other bond to one counts as another species, and so as another step. Whether such a layer would form, or last at a process's temperature, isn't tested here.", "the_layer_alone_in_rev-vdW-DF2": {"copies_by_their_bonds": {"N to 1 Ru (×2)": 4}}, "known_errors": ["Against 9 binding energies of H, O and small molecules on Ru, Rh and Ir, derived from measurements, the mean absolute error was 0.33 eV (29% of the mean size) in rev-vdW-DF2, 0.49 (43%) in r²SCAN+rVV10, 0.33 (29%) in optB88-vdW and 0.29 (25%) in RPBE. In rev-vdW-DF2, all of them were too strong. RPBE's error is mostly that of NH₃ and two alkanes, which it binds too weakly or not at all. In rev-vdW-DF2, 7 differences between them of over 0.2 eV (0.61 on average) were 25% off, and 100% had the right sign. So rev-vdW-DF2 missed our pass mark (0.2 eV and 25%, with differences under 50% off and 85% right in sign). Trends between faces are barely tested. No measured case had a halogen, a precursor or a large ligand, or was on Mo or a compound.", "That check is of clean faces. Among spectators only two values were checked, water's binding among O on Ru and CO's barrier to burning among O on Rh (with 0.44 of a layer, against the measured 0.5), and the mean absolute error was 0.18 eV (20% of the mean size) in rev-vdW-DF2, 0.33 (37%) in r²SCAN+rVV10, 0.18 (21%) in optB88-vdW and 0.27 (30%) in RPBE. These are too few for a pass.", "A lower arrangement may exist. A fragment that is no step's reactant has seldom had such a start.", "Of 161 random states and tops on covered faces, a search twice as long from another seed found one lower by over 0.1 eV for 29 (18%), by 1.12 eV at most, and only a higher one for 25. It found one for 1 of the 2 that had none.", "In 14 random cases with no spin in the narrower cells, VASP's r²SCAN+rVV10 gave the saddles' heights over their two ends within 0.008 eV of this program's on average (1.0% of their mean size), and 0.04 eV at worst."], "search": "The learned potential PET-MAD relaxed 66 starts, and then 32 changes to the lowest. Some were set aside, as it broke up (1 start); a spectator broke up (1 start). Another learned potential relaxed the lowest again. DFT relaxed 4 of the proposed structures.", "reaction": "CH4(g) + H2O(g) → CH3O* + 1.5 H2(g)", "its_energy_eV": {"covered": {"rev-vdW-DF2": 0.52, "r²SCAN+rVV10": 0.42, "optB88-vdW": 0.54, "RPBE": 2.11, "range": "1.69 eV, 188% of their mean size (0.12 eV without RPBE)", "signs": "agree"}, "clean": {"rev-vdW-DF2": -0.03, "r²SCAN+rVV10": -0.05, "optB88-vdW": -0.11, "RPBE": 0.65}}, "rise_from_the_clean_face_eV": {"rev-vdW-DF2": 0.55, "r²SCAN+rVV10": 0.46, "optB88-vdW": 0.66, "RPBE": 1.45, "range": "0.99 eV, 127% of their mean size (0.20 eV without RPBE)", "signs": "agree"}, "in_rev-vdW-DF2": {"bonded": "O to 2 Ru", "bonded_on_the_clean_face": "O to 2 Ru", "bonds_to_the_slab_Å": {"O5–Ru(s)": [2.08, 2.24]}, "own_bonds_Å": {"C1–H2": 1.11, "C1–H3": 1.11, "C1–H4": 1.11, "C1–O5": 1.42}, "bader_charge_e": -0.56, "bader_charges_e": {"C1": 0.51, "H2": -0.0, "H3": -0.01, "H4": -0.01, "O5": -1.03}, "work_function_eV": {"the_layer_alone": 2.95, "with_it": 2.97}, "wavenumbers_cm-1": "99 123 157 243 256 367 1006 1120 1130 1403 1409 1413 2820 2886 2916", "to_the_nearest_spectators_Å": ["O5–H(l) 2.26", "H2–H(l) 2.40", "H2–H(l) 2.55"], "structure_Å": "C1 0.00 0.00 2.32; H2 0.80 0.44 1.69; H3 -0.46 0.81 2.91; H4 0.47 -0.73 3.01; O5 -0.99 -0.64 1.54; Ru(s) -1.75 0.22 -0.19; Ru(s) -0.54 -2.08 -0.13; H(l) -2.72 -1.91 2.24; H(l) 3.15 0.00 1.90; H(l) 2.30 2.14 2.85"}, "notes": ["Some of the clean face's values are from a cell of another width."], "run_times": ["a search for a fragment's layers with the learned potential PET-MAD (220 atoms): 7,335 s on 16 vCPUs (AMD EPYC).", "anneals by molecular dynamics, and relaxations with a learned potential, and not DFT (160 atoms): 135 s on one shared H100.", "relaxations with a learned potential, and not DFT, 2 runs (160 to 165 atoms): 3 s each on one shared H100.", "rev-vdW-DF2 relaxation of a slab in our DFT code, 8 runs (160 to 165 atoms): 625 to 2,400 s each on 16 vCPUs (AMD EPYC, Intel Xeon).", "rev-vdW-DF2 single point on a slab in our DFT code, with a search for lower electronic states, 3 runs (160 to 165 atoms): 194 to 1,339 s each on 16 vCPUs (AMD EPYC, Intel Xeon).", "a search for a fragment's poses with the learned potential PET-MAD (105 atoms): 179 s on 16 vCPUs (AMD EPYC).", "a search for a fragment's poses among spectators with the learned potential PET-MAD (165 atoms): 1,107 s on 16 vCPUs (AMD EPYC).", "r²SCAN+rVV10 single point on a slab in our DFT code, with a search for lower electronic states, 2 runs (160 to 165 atoms): 316 to 378 s each on 16 vCPUs (AMD EPYC).", "optB88-vdW single point on a slab in our DFT code, with a search for lower electronic states, 2 runs (160 to 165 atoms): 80 to 112 s each on 16 vCPUs (AMD EPYC).", "RPBE single point on a slab in our DFT code, with a search for lower electronic states, 2 runs (160 to 165 atoms): 51 to 79 s each on 16 vCPUs (AMD EPYC).", "rev-vdW-DF2 force constants of an adsorbate by finite differences in our DFT code (165 atoms): 3,407 s on 16 vCPUs (Intel Xeon)."]}